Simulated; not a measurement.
{"formula": "Ca2InBi2", "space_group": "P6_3/mmc", "property": "Bader charges", "method": {"name": "r²SCAN+rVV10, with Bader's analysis of the density", "program": "our DFT code", "known_error": "In our tests on over 100 crystals, our DFT code's and VASP's mean charges of an element differed by 0.01 e in the median, and by about 0.3 e at most, in perchlorates, where our DFT code's match a calculation with all the electrons."}, "notes": ["Sites are numbered by element in the order of the structure's list, and are given only where an element's atoms differ by 0.05 e or more.", "A Bader charge is not an oxidation state: in a salt it's usually smaller, and in an alloy it also counts how the atoms share the space.", "Our own script averages the atoms' charges, and gives any maximum of the density on a bond between two like atoms of a non-metal or metalloid to those atoms.", "Electrons between the atoms, as in an electride, count as an atom's unless the density has a maximum there.", "The values leave out spin–orbit coupling."], "structure": {"cell": {"a": 5.146, "c": 13.628}, "sites": [["Ca", "4f", "1/3", "2/3", 0.6003], ["In", "2b", 0, 0, 0.25], ["Bi", "2a", 0, 0, 0], ["Bi", "2c", "1/3", "2/3", 0.25]], "relaxed_in": "r²SCAN+rVV10", "starting_structure": "a calculated one from the Alexandria database"}, "values": {"mean_charges_e": {"Ca": 1.39, "In": -0.1, "Bi": -1.34}, "charges_of_unlike_sites_e": {"Bi1": -1.64, "Bi2": -1.03}, "mean_basin_volumes_Å3": {"Ca": 16.4, "In": 28.4, "Bi": 47.5}}, "ground_state": {"method": "r²SCAN+rVV10", "program": "our DFT code", "energy_above_hull_meV_per_atom": 108, "magnetic_order": "none"}, "run_times": {"this_property": ["Our DFT code, r²SCAN+rVV10 single point with Bader charges (10 atoms, 400 k-points): 26 s on 4 vCPUs (AMD EPYC)."]}}